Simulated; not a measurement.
{"formula": "SrLa2Pt", "space_group": "R3m", "property": "plasma frequency and Fermi velocity", "method": {"name": "r²SCAN", "program": "The DFT code and BoltzTraP2 26.3.1", "known_error": "In our tests on 28 metals, its plasma frequencies missed the measured ones by 13% in the median and were mostly too high, most of all in the magnets Fe and FeSn, at 1.7 and 2.6 times the measured."}, "notes": ["BoltzTraP2 interpolated the bands from 385 irreducible k-points. The sums over the Fermi surface are at 300 K, without spin–orbit coupling. The plasma frequency is Drude's, unscreened. All electrons are taken to have one mean free path λ, which isn't calculated. Correlations that make electrons heavier are left out.", "These are the figures of the magnetic order that is given, and can change much with that order.", "The remaining notes are on the crystal's structure and ground state.", "r²SCAN can give a metal moments that are too large, or that the real one lacks, and can choose the wrong order."], "structure": {"cell": {"a": 4.308, "c": 30.326}, "sites": [["Sr", "3a", 0, 0, 0], ["La", "3a", 0, 0, 0.2197], ["La", "3a", 0, 0, 0.4502], ["Pt", "3a", 0, 0, 0.8354]], "relaxed_in": "r²SCAN", "starting_structure": "a calculated one from the Alexandria database"}, "values": {"plasma_frequency_eV": 1.92, "rms_fermi_velocity_1e5_m_per_s": 2.4, "resistivity_times_mean_free_path_1e-16_ohm_m2": 36.2, "lowest_plasma_frequency_eV": 1.61, "highest_plasma_frequency_eV": 2.05, "resistivity_times_mean_free_path_along_best_axis_1e-16_ohm_m2": 31.5, "resistivity_times_mean_free_path_along_worst_axis_1e-16_ohm_m2": 51.5, "spin_polarisation_of_current_percent": 3}, "ground_state": {"method": "r²SCAN", "program": "dft", "energy_above_hull_meV_per_atom": null, "magnetic_order": "ferromagnetic", "kind_of_order_is_decided_in_this_method": false}, "notes_on_the_results": {"notes": ["The plasma frequency is 2.05 eV in the ab plane and 1.61 along c, with a root mean square of 1.92.", "The resistivity times λ is 31.5 × 10⁻¹⁶ Ω m² in the ab plane and 51.5 along c, with a harmonic mean of 36.2.", "The mean plasma frequency is 1.38 eV for the majority spin and 1.33 eV for the minority spin, which add in squares. In these sums the two spins have 0.43 and 0.56 states per eV and atom, with root-mean-square velocities of 2.63 and 2.22 × 10⁵ m/s. With one relaxation time, the current's spin polarisation is 3%, in favour of the majority spin."]}, "run_times": {"this_property": ["r²SCAN single point with band energies, 5 runs (4 atoms, 1,728 k-points, spin-polarised): from 62 s (bands at 66 k-points) to 88 s (bands at 385 k-points) on 16 vCPUs (AMD EPYC), summing to 6.5 min.", "BoltzTraP2, band interpolation and Boltzmann transport, 3 runs (4 atoms, 8 bands): from 4 s (66 irreducible k-points) to 4 s (385 irreducible k-points) on 4 vCPUs (Intel Xeon), summing to 12 s.", "Together these used 1.8 vCPU-hours."]}}